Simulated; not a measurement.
{"material": "amorphous Ge₄₅Sb₁₆Te₃₉", "family": "selector and phase-change alloys", "design": {"base": "Ge", "second": "Sb", "second_percent": 16, "third": "Te", "third_percent": 39, "fourth": null, "fourth_percent": 0}, "nominal_atomic_percent": {"Ge": 45.0, "Sb": 16.0, "Te": 39.0}, "method": "One cell of this glass, which learned potentials quenched from the melt and DFT then relaxed. One cell's values scatter about the glass's. The melts were cooled under a load, which was chosen to bring six trial glasses near their measured densities. So fast a quench leaves more disorder than a real glass has, and the composition may really crystallise or unmix. VASP then calculated the cells in r²SCAN+rVV10 at one k-point, without spin. A cell counts as relaxed if no force is over 0.15 eV/Å. A learned potential proposes how the ions follow a strain or a field, and directions in which it slides are pinned. That can leave one cell's modulus a fifth too high. The moduli are Voigt's averages, an upper bound. Neighbours are counted within 0.4 Å of the sum of their covalent radii but not across four-membered rings, and their means are over the atoms. The mean bond length averages each kind of bond's median. The formation energy is from the elements' crystals and molecules, whose runs had their own cutoff and k-meshes, with no correction. The electrons' responses are plain r²SCAN's. The spectrum is of independent electrons on a finer mesh, with the empty bands raised by HSE06's shift. Tauc's line is fitted where α is 100,000 to 400,000 per cm. The index is at 1550 nm, from that spectrum alone. The index leaves out the defects' absorption, below the Tauc gap or under 0.25 eV in r²SCAN. A nearly gapless cell's index can be a fifth from the others'.", "check_against_measurements": {"summary": "Against measurements on chalcogenide films and glasses, this method's mean error, and its root-mean-square error in a change, were: density 3% low and 4% (32 cases, and 1 with no value); Young's modulus 14% low and 20% (32 cases); index 7% high and 11% (18 cases); dielectric constant κ 4% high and 24% (8 cases, and 2 with no value); Tauc gap 22% low and 29% (27 cases). Over amorphous materials of all sorts, they were 1% high and 2% for 50 bond lengths, and 1% high and 13% for 53 coordination numbers. Between like materials the Tauc gap did no better than predicting no change. There were too few cases to judge dielectric constant κ. No formation energy or thermal conductivity was compared.", "properties": {"density": {"bar": "met", "least_change_taken_as_resolved": "10%"}, "Young's modulus": {"bar": "missed, with an error in a change of 20%, against a bar of 13% and 44% for predicting no change", "least_change_taken_as_resolved": "22%"}, "refractive index": {"bar": "missed, with an error in a change of 11%, against a bar of 3.5% and 22% for predicting no change", "least_change_taken_as_resolved": "13%"}, "mean bond length": {"bar": "missed, with an error in a change of 2.7% among films, against a bar of 2% and 22% for predicting no change", "least_change_taken_as_resolved": "4%"}, "mean coordination number": {"bar": "missed, with an error in a change of 13% (15% among films), against a bar of 10% and 69% for predicting no change", "least_change_taken_as_resolved": "17%"}}, "failed": {"Tauc gap, between like materials": "an error in a change of 29%, against a bar of 9% and 24% for predicting no change"}}, "atoms_in_the_cell": {"Ge": 45, "Sb": 16, "Te": 39}, "density_g_per_cm3": 5.73, "youngs_modulus_gpa": 32.936, "mean_coordination": 3.2, "mean_bond_length_angstrom": 2.685, "formation_energy_ev_per_atom": 0.088, "refractive_index": 5.107, "bulk_modulus_gpa": 25.698, "shear_modulus_gpa": 12.802, "hse06_gap_between_levels_at_gamma_ev": 0.507, "failures": ["It gave no response to a field. Its gap in r²SCAN is under 0.25 eV, which is too narrow for a finite field."], "structure_from_the_learned_potential": {"cubic_cell_side_angstrom": 14.335, "positions_angstrom": {"Ge": [[13.359, 1.79, 8.522], [7.607, 6.631, 7.194], [13.069, 8.267, 9.671], [11.631, 9.599, 1.066], [11.517, 2.318, 4.277], [12.372, 5.315, 11.351], [10.55, 4.857, 13.018], [9.398, 2.665, 12.818], [10.275, 12.801, 2.598], [3.38, 9.994, 13.572], [6.121, 8.64, 7.259], [5.938, 12.777, 3.37], [10.86, 7.396, 1.852], [9.977, 10.712, 13.893], [7.806, 3.213, 9.149], [1.92, 10.636, 3.537], [12.248, 13.246, 11.138], [2.805, 3.937, 2.128], [8.261, 1.258, 2.096], [14.046, 9.943, 0.705], [7.533, 2.664, 6.738], [1.522, 9.825, 5.839], [8.434, 0.455, 6.065], [7.941, 4.786, 5.527], [4.364, 10.726, 2.776], [7.848, 10.397, 8.031], [9.949, 1.021, 0.236], [10.402, 4.606, 4.97], [10.746, 13.007, 0.124], [8.036, 11.706, 2.648], [0.658, 12.014, 1.84], [9.631, 2.132, 10.406], [7.492, 3.898, 13.825], [10.862, 6.636, 9.281], [5.821, 0.702, 2.267], [9.738, 0.536, 3.952], [12.802, 11.578, 7.567], [0.941, 0.719, 12.173], [10.148, 13.994, 7.61], [2.633, 6.669, 1.289], [3.83, 4.433, 9.422], [0.58, 0.168, 2.764], [11.98, 3.017, 10.182], [11.999, 1.014, 6.625], [1.102, 9.204, 13.17]], "Sb": [[8.002, 5.841, 9.688], [10.011, 9.123, 11.722], [6.203, 4.941, 3.478], [14.242, 4.317, 13.142], [0.1, 5.952, 6.823], [9.693, 13.82, 10.233], [4.957, 2.048, 6.759], [8.408, 9.538, 4.159], [3.821, 10.341, 10.919], [4.652, 2.513, 3.85], [3.768, 8.166, 8.469], [0.026, 2.349, 4.618], [4.547, 0.949, 14.198], [1.924, 13.931, 6.776], [6.622, 13.087, 10.684], [7.435, 10.649, 0.262]], "Te": [[3.74, 13.134, 10.801], [4.577, 4.837, 6.781], [0.797, 8.291, 2.563], [1.735, 3.127, 11.304], [13.225, 12.635, 13.667], [0.14, 13.973, 9.635], [8.257, 7.83, 1.845], [11.822, 10.845, 3.374], [7.185, 13.436, 13.427], [3.101, 12.256, 0.539], [13.424, 9.153, 6.53], [2.848, 13.759, 4.087], [9.676, 8.352, 7.452], [11.47, 4.662, 7.464], [11.789, 5.15, 0.982], [5.66, 8.873, 4.65], [8.312, 6.308, 13.15], [1.828, 6.686, 13.024], [5.544, 2.338, 10.116], [5.165, 6.549, 10.499], [11.502, 6.918, 4.339], [4.676, 8.389, 0.857], [7.12, 10.26, 10.721], [0.566, 4.743, 3.421], [8.447, 3.908, 2.027], [0.908, 10.312, 10.85], [2.591, 7.409, 5.803], [1.047, 3.086, 7.374], [4.914, 3.825, 13.97], [12.153, 1.772, 1.559], [11.483, 10.842, 9.98], [12.521, 7.909, 12.395], [2.735, 11.299, 7.595], [12.709, 1.754, 12.46], [1.819, 1.671, 0.831], [0.678, 6.315, 9.504], [13.661, 13.423, 5.631], [10.424, 11.767, 6.36], [6.355, 13.175, 5.983]]}}, "structure_relaxed_by_dft": {"cubic_cell_side_angstrom": 14.348, "positions_angstrom": {"Ge": [[13.559, 1.718, 8.614], [7.563, 6.636, 7.218], [13.254, 8.44, 9.872], [11.629, 9.816, 0.96], [11.321, 2.479, 3.825], [12.528, 5.308, 11.072], [10.546, 5.003, 12.894], [9.343, 2.775, 12.783], [10.235, 12.921, 2.579], [3.456, 9.929, 13.511], [6.116, 8.67, 7.284], [5.854, 12.74, 3.542], [10.969, 7.576, 1.834], [9.898, 10.842, 13.72], [7.772, 3.16, 9.189], [2.059, 10.333, 3.407], [12.374, 13.132, 11.055], [2.622, 4.011, 2.469], [8.196, 1.282, 2.12], [14.015, 10.343, 0.491], [7.532, 2.729, 6.75], [1.52, 9.724, 5.748], [8.543, 0.566, 6.137], [7.973, 4.84, 5.517], [4.596, 10.524, 2.788], [8.009, 10.403, 7.936], [9.795, 1.087, 0.175], [10.402, 4.68, 4.875], [10.615, 13.112, 0.08], [7.98, 11.805, 2.673], [1.009, 12.023, 1.891], [9.676, 2.137, 10.41], [7.374, 3.931, 13.825], [10.81, 6.957, 9.716], [5.794, 0.636, 2.38], [9.732, 0.592, 3.976], [12.734, 11.632, 7.755], [1.02, 0.684, 12.306], [10.259, 14.091, 7.699], [2.445, 6.579, 1.076], [3.8, 4.293, 9.55], [0.563, 0.112, 2.766], [12.075, 2.987, 10.152], [12.286, 0.886, 6.713], [1.084, 9.34, 13.057]], "Sb": [[7.922, 5.783, 9.718], [10.02, 8.853, 11.747], [6.201, 5.018, 3.496], [14.201, 4.336, 13.104], [14.238, 5.652, 6.792], [9.704, 13.837, 10.327], [4.983, 2.024, 6.709], [8.467, 9.607, 4.169], [4.105, 10.116, 10.829], [4.655, 2.547, 3.89], [3.775, 7.95, 8.43], [13.837, 2.114, 4.638], [4.47, 0.942, 14.319], [2.013, 13.813, 6.802], [6.625, 13.291, 10.559], [7.384, 10.738, 0.251]], "Te": [[3.743, 12.871, 10.622], [4.615, 4.861, 6.904], [0.668, 8.29, 2.309], [2.019, 3.152, 11.666], [13.183, 12.857, 13.677], [0.44, 14.033, 9.755], [8.345, 7.923, 1.831], [11.761, 10.944, 3.381], [7.089, 13.537, 13.368], [3.343, 12.25, 0.485], [13.506, 9.221, 6.807], [2.838, 13.979, 4.097], [9.709, 8.271, 7.513], [11.354, 4.58, 7.373], [11.724, 5.248, 0.934], [5.749, 8.722, 4.633], [8.224, 6.36, 13.219], [1.743, 6.758, 12.803], [5.585, 2.283, 10.375], [5.268, 6.415, 10.653], [11.453, 7.051, 4.363], [4.62, 8.118, 0.691], [7.192, 10.412, 10.616], [0.249, 4.623, 3.589], [8.394, 3.941, 1.991], [0.918, 10.306, 10.633], [2.473, 7.273, 5.766], [1.152, 3.074, 7.377], [4.826, 3.868, 14.275], [11.998, 1.951, 1.373], [11.293, 10.777, 10.069], [12.555, 7.902, 12.58], [3.055, 11.162, 7.303], [12.805, 1.73, 12.433], [1.782, 1.812, 0.993], [0.555, 6.195, 9.519], [13.805, 13.132, 5.715], [10.384, 11.825, 6.441], [6.481, 13.251, 6.124]]}}, "run_times": ["melt and quench on a learned NEP in LAMMPS, and an anneal on PET-MAD-S 1.6, 6 runs (100 atoms): 759 to 1,251 s each on 4 vCPUs (AMD EPYC, Intel Xeon).", "r²SCAN+rVV10 relaxation in VASP, 6 runs (100 atoms): 444 to 1,188 s each on 16 vCPUs (AMD EPYC, Intel Xeon).", "r²SCAN response to a field in VASP, with no result: 141 s on 16 vCPUs (AMD EPYC).", "r²SCAN+rVV10 elastic constants in VASP, 6 runs (100 atoms): 819 to 1,759 s each on 16 vCPUs (AMD EPYC, Intel Xeon).", "HSE06 levels in VASP, 4 runs (100 atoms): 229 to 374 s each on 16 vCPUs (AMD EPYC).", "r²SCAN optical spectrum in VASP, 4 runs (100 atoms): 385 to 942 s each on 16 vCPUs (AMD EPYC, Intel Xeon).", "r²SCAN response to a field in VASP, 3 runs (100 atoms): 2,440 to 5,066 s each on 16 vCPUs (AMD EPYC, Intel Xeon).", "r²SCAN+rVV10 force constants in VASP, 3 runs (100 atoms): 629 to 816 s each on 16 vCPUs (AMD EPYC, Intel Xeon)."]}